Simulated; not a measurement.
{"formula": "Pr2Mn3Cu9As7", "space_group": "P-6", "property": "optical response and colour of a metal", "method": {"name": "r²SCAN", "program": "our DFT code", "known_error": "In our tests on 21 metals, its reflectance near 633 nm missed the measured one by 4 percentage points in the median, but by 19 to 28 in copper, TiN and AuAl₂, and in an earlier test by 38 in VN."}, "notes": ["The spectrum is that of independent particles, without local fields or spin–orbit coupling. The free electrons' damping isn't calculated, but taken as 0.1 eV. The transitions between bands are smeared by 0.1 eV, and their lifetimes, which would smooth peaks and dips, are left out.", "A reflectance is a flat surface's at normal incidence, and the colour is that of its mirror reflection in daylight. They and ε are means over polarisations. The film is free-standing and has that mean ε, and the sunlight is AM1.5G. The sphere is far smaller than the wavelength, and a value for a range is a mean over photon energy.", "The remaining notes are on the crystal's structure and ground state.", "Pr is calculated as trivalent, with its 4f electrons held in the core, so their moment and levels are left out. Its PAW file is pslibrary's, regenerated with an added f projector that was set by agreement with VASP.", "A non-collinear magnetic order, of which none was calculated, may be lower.", "r²SCAN can give a metal moments that are too large, or that the real one lacks, and can choose the wrong order."], "caution": "Some of these results are doubtful; see the notes after them.", "structure": {"cell": {"a": 9.897, "c": 3.992}, "sites": [["Pr", "1a", 0, 0, 0], ["Pr", "1d", "1/3", "2/3", 0.5], ["Mn", "3j", 0.4469, 0.2123, 0], ["Cu", "3j", 0.0875, 0.7073, 0], ["Cu", "3k", 0.0377, 0.283, 0.5], ["Cu", "3k", 0.5056, 0.4556, 0.5], ["As", "1f", "2/3", "1/3", 0.5], ["As", "3j", 0.0801, 0.4495, 0], ["As", "3k", 0.2493, 0.2141, 0.5]], "relaxed_in": "r²SCAN", "starting_structure": "a measured one from the Crystallography Open Database"}, "values": {"unscreened_plasma_energy_of_free_electrons_eV": null, "polarisation_of_plasmon_and_onset": "none, as they are those of the mean ε", "lowest_plasmon_eV": null, "interband_onset_eV": null, "reflectance_percent": {"450 nm": 49, "550 nm": 52, "633 nm": 53, "650 nm": 53}, "permittivity_at_633_nm": {"ε1": 9.5, "ε2": 24}, "interband_ε2": {"0.5 eV": 15, "0.75 eV": 13, "1 eV": 16, "1.25 eV": 21, "1.5 eV": 25, "2 eV": 24, "3 eV": 15, "5 eV": 8.2}, "colour_CIELAB": {"L*": 77, "a*": 0, "b*": 2, "C*": 2}, "sunlight_absorbed_by_an_opaque_piece_percent": 49, "daylight_through_a_10_nm_film_percent": 20, "width_of_hyperbolic_range_eV": 0.0, "absorption_of_a_small_sphere_in_water_um2_per_um3": {"400 to 700 nm": 12, "700 to 1350 nm": 2.9}, "mean_interband_ε2_from_800_to_2500_nm": 18}, "ground_state": {"method": "r²SCAN", "program": "our DFT code", "energy_above_hull_meV_per_atom": 31, "magnetic_order_without_4f_moments": "ferrimagnetic", "kind_of_order_is_decided_in_this_method": false}, "notes_on_the_results": {"notes": ["In this method it is a semimetal, whose few free carriers depend on how the Fermi level is smeared. Their plasma energy comes out about 1.2 eV (0.9 across c and 1.6 along c), which is too rough to count as a value, and the plasmon gets none either.", "Up to 8 eV, the mean ε₂ of the transitions between bands has a local peak of 25 at 1.6 eV. It is already over 1 at 0.3 eV, the lowest energy that is looked at, so no onset is given.", "The absorption of a small sphere of it in water has no strong, clear peak between 0.5 and 5 eV, but rises to 49 μm² per μm³ by 5 eV. The sphere's plasmon needs ε₁ near −3.5 and a small ε₂.", "From 3.53 eV to 4.55 eV, ε₁ is negative for one polarisation and positive for another, and that is the widest of several such stretches. But to count as hyperbolic it has to be larger in size than ε₂ in both, and no such range is 0.05 eV wide. Within that stretch it comes nearest at 4.03 eV, where ε is 0.50 + 9.9i across c and −0.61 + 10i along c.", "r²SCAN puts the filled d bands of Cu too high, so any transitions from them begin too low, in a true metal by some tenths of an eV. These are the figures of the magnetic order that is given, and can change much with that order. The plasma energy and colour can be far off if the moments are false. Its magnetic order, with its orbitals, has less symmetry than the structure, and so adds to any difference between polarisations. Domains, or warmth, would average that part out. The 4f electrons of Pr are held in the core, so every transition from or to them is missing.", "The remaining notes are on the crystal's structure and ground state.", "The magnetic order is undecided, since the lowest states are too close to rank with confidence.", "In its magnetic order, a distortion shifts atoms by up to 0.03 Å, which is averaged out in the structure that is given."]}, "run_times": {"this_property": ["Our DFT code, r²SCAN single point with independent-particle optics (21 atoms, 468 k-points, 126 empty bands, k·p interpolation between the k-points, spin-polarised): 11 h on 16 vCPUs (AMD EPYC)."]}}